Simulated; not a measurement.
{"material": "amorphous Zr₅₇Ti₂₂Y₂₁ oxide", "family": "amorphous high-κ oxides", "design": {"base": "Zr", "second": "Y", "second_percent": 21, "third": "Ti", "third_percent": 22, "fourth": null, "fourth_percent": 0, "nitrogen": 0}, "nominal_atomic_percent": {"O": 65.46, "Ti": 7.6, "Y": 7.25, "Zr": 19.69}, "method": "One cell of this glass, which learned potentials quenched from the melt and DFT then relaxed. One cell's values scatter about the glass's. Springs kept the hot anions from pairing. So fast a quench leaves more disorder than a real glass has, and the composition may really crystallise or unmix. VASP then calculated the cells in r²SCAN+rVV10 at one k-point, without spin. A cell counts as relaxed if no force is over 0.15 eV/Å. A learned potential proposes how the ions follow a strain or a field, and directions in which it slides are pinned. That can leave one cell's modulus a fifth too high. The moduli are Voigt's averages, an upper bound. Neighbours are counted within 1.32 times the cation's usual distance to its three nearest anions, and their means are over the cations. The mean bond length averages each kind of bond's median. The formation energy is from the elements' crystals and molecules, whose runs had their own cutoff and k-meshes, with no correction. The electrons' responses are plain r²SCAN's. The spectrum is of independent electrons on a finer mesh, with the empty bands raised by HSE06's shift. Tauc's line is fitted where α is 30,000 to 200,000 per cm, and no gap is given where it ends well below the cells' lowest transitions. The index is at 633 nm, from ε∞ in a finite field, with that spectrum's dispersion.", "check_against_measurements": {"summary": "Against measurements on dense films and bulk glasses of oxides and oxynitrides, this method's mean error, and its root-mean-square error in a change, were: density 1% low and 5% (45 cases); Young's modulus 18% low and 21% (29 cases); index 1% high and 3% (34 cases); dielectric constant κ 3% low and 37% (76 cases); Tauc gap 13% low and 23% (31 cases, and 1 with no value). Over amorphous materials of all sorts, they were 1% high and 2% for 50 bond lengths, and 1% high and 13% for 53 coordination numbers. No formation energy or thermal conductivity was compared.", "properties": {"density": {"bar": "met", "least_change_taken_as_resolved": "12%"}, "Young's modulus": {"bar": "missed, with an error in a change of 21% (23% among films), against a bar of 11% and 64% for predicting no change", "least_change_taken_as_resolved": "26%"}, "refractive index": {"bar": "missed, with an error in a change of 4.1% among films, against a bar of 3.5% and 19% for predicting no change", "least_change_taken_as_resolved": "7%"}, "dielectric constant κ": {"bar": "missed, with an error in a change of 37% (45% among films), against a bar of 15% and 90% for predicting no change", "least_change_taken_as_resolved": "57%"}, "Tauc gap": {"bar": "missed, with an error in a change of 23%, against a bar of 9% and 39% for predicting no change", "least_change_taken_as_resolved": "26%"}, "mean bond length": {"bar": "missed, with an error in a change of 2.7% among films, against a bar of 2% and 22% for predicting no change", "least_change_taken_as_resolved": "4%"}, "mean coordination number": {"bar": "missed, with an error in a change of 13% (15% among films), against a bar of 10% and 69% for predicting no change", "least_change_taken_as_resolved": "17%"}}}, "known_limit": "In the comparison with measurements, five of nine films with much La or Zr had a calculated κ of 1.6 to 1.8 times the measured one, though two of LaLuO₃ had a third too little. So a rise in κ that comes from adding either may not be real.", "atoms_in_the_cell": {"O": 66, "Ti": 7, "Y": 8, "Zr": 20}, "density_g_per_cm3": 5.041, "youngs_modulus_gpa": 143.838, "mean_coordination": 6.143, "mean_bond_length_angstrom": 2.126, "formation_energy_ev_per_atom": -3.644, "static_dielectric_constant": 22.371, "refractive_index": 2.164, "tauc_gap_ev": 4.433, "bulk_modulus_gpa": 134.349, "shear_modulus_gpa": 54.42, "electronic_dielectric_constant": 4.505, "hse06_gap_between_levels_at_gamma_ev": 4.603, "failures": [], "structure_from_the_learned_potential": {"cubic_cell_side_angstrom": 10.905, "positions_angstrom": {"O": [[5.271, 3.669, 3.503], [4.85, 9.271, 0.591], [1.016, 6.057, 0.005], [9.352, 7.462, 3.09], [0.891, 5.964, 8.201], [8.57, 5.144, 7.69], [9.069, 7.64, 5.868], [7.06, 7.47, 0.832], [3.9, 7.25, 9.171], [2.055, 0.788, 10.386], [1.386, 1.674, 3.638], [4.967, 8.883, 7.325], [2.697, 8.456, 6.319], [2.247, 2.843, 8.528], [8.001, 1.499, 0.967], [10.291, 3.556, 9.061], [9.097, 10.605, 4.526], [2.604, 10.333, 4.543], [3.91, 8.66, 3.114], [6.444, 6.487, 6.242], [9.921, 2.587, 2.152], [8.192, 1.743, 9.05], [7.862, 4.999, 2.743], [2.325, 10.297, 1.755], [10.339, 0.93, 10.408], [9.852, 7.556, 8.536], [8.869, 4.915, 5.133], [3.37, 6.451, 4.616], [7.274, 8.484, 4.437], [9.193, 6.113, 0.391], [2.862, 4.982, 6.754], [4.967, 2.439, 8.711], [10.495, 10.729, 2.035], [8.344, 9.77, 10.156], [4.399, 2.975, 6.069], [7.558, 2.368, 3.503], [9.885, 2.443, 4.759], [3.829, 6.646, 1.244], [7.907, 10.608, 7.42], [0.276, 9.168, 4.729], [3.025, 10.392, 8.35], [3.278, 4.433, 10.133], [1.537, 7.702, 2.374], [7.249, 7.618, 8.512], [5.438, 0.445, 6.256], [7.212, 2.487, 6.436], [10.549, 8.39, 0.261], [5.111, 5.105, 8.071], [0.638, 3.387, 0.364], [5.367, 1.705, 0.786], [2.897, 2.46, 1.747], [5.674, 10.712, 9.243], [2.396, 8.91, 10.62], [7.412, 10.227, 2.238], [10.508, 1.101, 7.336], [0.283, 4.346, 6.217], [2.122, 0.867, 6.528], [2.327, 4.429, 3.588], [7.846, 3.854, 0.419], [5.532, 4.778, 1.197], [4.95, 0.873, 3.628], [5.846, 6.5, 3.43], [6.691, 5.638, 9.953], [0.354, 9.995, 9.012], [0.816, 6.668, 5.327], [10.687, 4.89, 2.857]], "Ti": [[6.947, 5.843, 8.082], [9.237, 3.751, 3.658], [3.929, 3.612, 7.633], [9.437, 8.774, 4.381], [7.473, 5.65, 0.981], [3.134, 8.467, 1.447], [1.724, 5.078, 5.303]], "Y": [[0.989, 7.772, 9.392], [0.353, 0.525, 5.158], [7.025, 8.834, 6.641], [9.343, 3.06, 6.937], [6.062, 8.566, 2.559], [4.161, 6.804, 6.763], [3.585, 2.265, 10.566], [6.652, 10.856, 0.284]], "Zr": [[9.353, 0.007, 8.773], [6.471, 1.248, 7.92], [1.087, 3.237, 2.364], [3.607, 10.347, 6.372], [8.846, 0.683, 2.706], [7.614, 6.391, 4.443], [5.836, 2.16, 4.884], [3.084, 0.766, 2.959], [4.656, 5.784, 10.381], [8.635, 7.808, 10.139], [10.809, 6.675, 1.635], [1.442, 0.877, 8.419], [6.525, 2.974, 1.764], [4.258, 9.256, 9.427], [0.692, 10.361, 0.398], [4.249, 5.355, 2.997], [2.127, 8.243, 4.392], [9.512, 2.726, 10.832], [10.239, 6.201, 6.857], [1.138, 4.454, 9.55]]}}, "structure_relaxed_by_dft": {"cubic_cell_side_angstrom": 10.895, "positions_angstrom": {"O": [[5.266, 3.659, 3.498], [4.846, 9.253, 0.585], [1.019, 6.059, 10.887], [9.33, 7.436, 3.077], [0.888, 5.957, 8.183], [8.57, 5.143, 7.684], [9.064, 7.643, 5.848], [7.06, 7.457, 0.821], [3.859, 7.246, 9.151], [2.05, 0.793, 10.388], [1.392, 1.668, 3.629], [4.965, 8.889, 7.318], [2.691, 8.454, 6.325], [2.265, 2.837, 8.516], [7.99, 1.5, 0.979], [10.298, 3.529, 9.034], [9.076, 10.591, 4.545], [2.595, 10.328, 4.545], [3.903, 8.669, 3.113], [6.449, 6.474, 6.228], [9.906, 2.589, 2.157], [8.182, 1.738, 9.063], [7.851, 4.966, 2.735], [2.309, 10.276, 1.767], [10.321, 0.918, 10.42], [9.847, 7.571, 8.503], [8.881, 4.919, 5.124], [3.373, 6.444, 4.621], [7.262, 8.472, 4.424], [9.187, 6.095, 0.38], [2.858, 4.986, 6.768], [4.982, 2.468, 8.714], [10.474, 10.7, 2.055], [8.328, 9.748, 10.146], [4.389, 2.972, 6.064], [7.556, 2.358, 3.514], [9.881, 2.431, 4.752], [3.837, 6.646, 1.242], [7.89, 10.596, 7.436], [0.272, 9.156, 4.718], [3.009, 10.391, 8.343], [3.27, 4.428, 10.131], [1.539, 7.685, 2.373], [7.225, 7.609, 8.497], [5.436, 0.456, 6.266], [7.213, 2.495, 6.438], [10.535, 8.378, 0.259], [5.108, 5.111, 8.072], [0.626, 3.394, 0.361], [5.353, 1.676, 0.823], [2.897, 2.461, 1.747], [5.64, 10.735, 9.253], [2.393, 8.911, 10.618], [7.404, 10.217, 2.249], [10.49, 1.09, 7.328], [0.297, 4.34, 6.197], [2.12, 0.889, 6.521], [2.321, 4.436, 3.572], [7.835, 3.846, 0.406], [5.515, 4.757, 1.182], [4.953, 0.857, 3.644], [5.843, 6.484, 3.411], [6.693, 5.63, 9.944], [0.355, 9.991, 9.014], [0.82, 6.663, 5.327], [10.68, 4.893, 2.848]], "Ti": [[6.943, 5.834, 8.064], [9.234, 3.751, 3.654], [3.923, 3.615, 7.626], [9.426, 8.767, 4.36], [7.466, 5.635, 0.971], [3.129, 8.461, 1.443], [1.737, 5.076, 5.3]], "Y": [[1.004, 7.774, 9.36], [0.359, 0.517, 5.151], [7.027, 8.838, 6.618], [9.339, 3.059, 6.928], [6.049, 8.556, 2.549], [4.161, 6.807, 6.766], [3.603, 2.257, 10.56], [6.658, 10.84, 0.285]], "Zr": [[9.348, 0.001, 8.77], [6.47, 1.261, 7.928], [1.083, 3.229, 2.36], [3.601, 10.352, 6.364], [8.83, 0.684, 2.727], [7.607, 6.387, 4.427], [5.84, 2.16, 4.884], [3.093, 0.763, 2.949], [4.65, 5.784, 10.363], [8.628, 7.792, 10.117], [10.802, 6.666, 1.624], [1.435, 0.89, 8.412], [6.523, 2.964, 1.765], [4.244, 9.257, 9.417], [0.684, 10.344, 0.405], [4.237, 5.341, 2.98], [2.127, 8.233, 4.39], [9.502, 2.72, 10.818], [10.233, 6.203, 6.835], [1.144, 4.451, 9.538]]}}, "run_times": ["melt and quench on the learned potential PET-MAD-S 1.6 (with VASP's single points, to correct its pressure), 6 runs (99 to 104 atoms): 5,641 to 8,816 s each on 4 vCPUs (AMD EPYC).", "r²SCAN+rVV10 relaxation in VASP, 6 runs (99 to 104 atoms): 458 to 2,129 s each on 16 vCPUs (AMD EPYC, Intel Xeon).", "r²SCAN response to a field in VASP, 4 runs (99 to 104 atoms): 1,281 to 2,971 s each on 16 vCPUs (AMD EPYC, Intel Xeon).", "r²SCAN+rVV10 force constants in VASP, 4 runs (99 to 104 atoms): 698 to 1,546 s each on 16 vCPUs (AMD EPYC, Intel Xeon).", "r²SCAN+rVV10 elastic constants in VASP, 6 runs (99 to 104 atoms): 788 to 2,043 s each on 16 vCPUs (AMD EPYC, Intel Xeon).", "HSE06 levels in VASP, 4 runs (99 to 104 atoms): 227 to 583 s each on 16 vCPUs (AMD EPYC, Intel Xeon).", "r²SCAN optical spectrum in VASP, 4 runs (99 to 104 atoms): 818 to 1,468 s each on 16 vCPUs (AMD EPYC, Intel Xeon)."]}